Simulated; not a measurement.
{"formula": "Sc2Hf3Co2", "space_group": "C2/m", "property": "orbital make-up of the electronic states", "method": {"name": "r²SCAN, with Löwdin's projections of the states", "program": "our DFT code", "known_error": "In our tests on 61 crystals, our DFT code and VASP agreed within 0.05 eV on a centre and 1 point on a share nine times in ten, but another choice of orbitals often changes a share by 10 to 60% of itself, and typically moves a centre by 0.1 eV, or by 0.3 for an early metal's d and 0.7 for a metal's p."}, "notes": ["Our DFT code projects the states on free atoms' orbitals, made orthogonal by Löwdin's method, and our own script averages over energy, so counts and shares are approximate.", "A shell's centre is the mean energy of the middle 80% of its filled states, over all its element's atoms, and its marks are the means around their 10% and 90% points. Its count includes its share of the bonds, so a formally empty shell has one too.", "Energies are from the Fermi level, and states are counted down to −12 eV, or −17 for Sc 3d and Hf 5d. A shell may have gaps between its marks, so its centre is a mean and needn't be a level. Weight in a distant band can pull a mark far out, and the centre too.", "Densities of states are of both spins, and are converged to about 5%, except beside narrow peaks and in dips. Those at the Fermi level are averaged over about 0.1 eV, so beside a steep edge they take in its tail.", "The rest of the states lies in shells that aren't named, such as most elements' outer s, or in no orbital, as between the atoms. Most metals' empty p shells aren't projected on, so their neighbours' counts and shares take in part of that weight.", "The d shell of Sc is wide enough to take in part of the neighbours' states, so its weight in the filled states and at the Fermi level can be too high.", "These states are calculated without spin–orbit coupling, which would split Hf 5d.", "The remaining notes are on the crystal's structure and ground state.", "r²SCAN puts the magnetic metals Cr, Fe and Co too low in energy beside many of their compounds, so one that has been made can seem unstable, most of all where that element is among its competing phases.", "r²SCAN can give a metal moments that are too large, or that the real one lacks, and can choose the wrong order."], "structure": {"cell": {"a": 11.207, "b": 3.251, "c": 8.217, "beta": 115.69}, "sites": [["Sc", "4i", 0.3447, 0, 0.1906], ["Hf", "2a", 0, 0, 0], ["Hf", "4i", 0.1182, 0, 0.4396], ["Co", "4i", 0.3277, 0, 0.7634]], "relaxed_in": "r²SCAN", "starting_structure": "a calculated one from the Alexandria database"}, "values": {"filled_shells": {"Sc 3d": {"electrons_per_atom": 1.8, "centre_eV": -1.44, "lower_mark_eV": -3.4, "upper_mark_eV": -0.2}, "Hf 5d": {"electrons_per_atom": 3.1, "centre_eV": -1.96, "lower_mark_eV": -3.6, "upper_mark_eV": -0.4}, "Co 3d": {"electrons_per_atom": 7.8, "centre_eV": -2.26, "lower_mark_eV": -3.3, "upper_mark_eV": -1.3}}, "states_at_the_fermi_level_per_eV_per_atom": 0.65, "mean_states_per_eV_per_atom_in_ranges_from_the_fermi_level": {"−1.5 to 0 eV": 0.88, "−0.3 to 0 eV": 0.68, "0 to 0.3 eV": 0.93, "0 to 1.5 eV": 1.06}, "shares_at_the_fermi_level_percent": {"Sc 3d": 36, "Hf 5d": 34, "Co 3d": 11, "the rest": 19}, "states_at_the_fermi_level_per_eV_per_atom_of_its_element": {"Sc 3d": 0.81, "Hf 5d": 0.51, "Co 3d": 0.25}}, "ground_state": {"method": "r²SCAN", "program": "our DFT code", "energy_above_hull_meV_per_atom": 71, "magnetic_order": "antiferromagnetic"}, "notes_on_the_results": {"notes": ["Within 1.5 eV of the Fermi level the density of states, per eV and atom and averaged over about 0.1 eV, is highest (1.28) at the lower end of that range. Within 1.5 eV of the Fermi level it is lowest (0.62) at −0.05 eV."]}, "run_times": {"this_property": ["Our DFT code, r²SCAN single point with density of states (14 atoms, 11×11×11 k-mesh, 21×21×21 k-mesh for the density of states, spin-polarised): 27 min on 16 vCPUs (AMD EPYC)."]}}